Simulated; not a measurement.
{"formula": "Sr3CoIrO6", "space_group": "C2/c", "property": "Mössbauer parameters", "of": {"nucleus": "193Ir"}, "method": {"name": "r²SCAN", "program": "dft", "known_error": "These runs use the DFT code's usual PAW data, as the ground state did."}, "notes": ["The hyperfine field rests on the calculated magnetic order, leaves out its orbital and dipolar parts, which can be as large, and isn't given as a value. It has hardly been tested at this nucleus, and may be several times off.", "Spin–orbit coupling is left out, which can move the gradients at and beside Ir. In our tests it moved some heavy elements' by next to nothing, and Bi's in Bi₂Se₃ by over half.", "The gradients are those of the magnetic state, whose order, uneven filling of the orbitals or slight distortion can give a site a gradient or an asymmetry that the structure's symmetry forbids.", "The gradient at Ir depends on how its open d shell is filled, which spin–orbit coupling, left out here, can change. In our tests on four salts of Fe with nearly degenerate d orbitals, the splittings were mostly 1.6 to 3 times too large.", "Where the asymmetry is near 1, the signs and Vzz's axis say little.", "The remaining notes are on the crystal's structure and ground state.", "The magnetic orders were compared without spin–orbit coupling, which is strong on Ir, and can change which is lowest.", "r²SCAN+U can choose the wrong magnetic order, or give one to a crystal that really has none.", "With a U, an order of the d orbitals can distort a crystal far more than it really does."], "caution": "The crystal's structure or ground state is in some doubt; see the notes after the results.", "values": {"sites": {"Ir": {"isomer_shift_mm_per_s": -0.79, "quadrupole_splitting_mm_per_s": 4.28, "Vzz_1e21_V_per_m2": 24.4, "asymmetry": 0.93, "Vzz_axis": "at 54° to its shortest bond (to O)", "contact_hyperfine_field_T": null}}}, "structure": {"cell": {"a": 9.39, "b": 9.62, "c": 6.605, "beta": 93.19}, "sites": [["Sr", "4e", 0, 0.113, 0.25], ["Sr", "8f", 0.1822, 0.4308, 0.3826], ["Co", "4e", 0, 0.7436, 0.25], ["Ir", "4c", 0.25, 0.25, 0], ["O", "8f", 0.0564, 0.3453, 0.0289], ["O", "8f", 0.1267, 0.0889, 0.9073], ["O", "8f", 0.2289, 0.3189, 0.7141]], "relaxed_in": "r²SCAN+U (U = 2.3 eV on Co)", "starting_structure": "a calculated one from the Materials Cloud three-dimensional crystals database, as copied in the data set Massive Atomic Diversity"}, "ground_state": {"method": "r²SCAN+U", "program": "dft", "energy_above_hull_meV_per_atom": 0, "magnetic_order": "ferromagnetic", "kind_of_order_is_decided_in_this_method": false}, "notes_on_the_results": {"notes": ["The parameters are for atoms at rest. Velocities are for the γ ray of 73 keV. They are calculated without the U, on the structure and in the magnetic order that r²SCAN+U gave. The splitting has the sign of eQVzz, for the ground level's tabulated quadrupole moment Q of +751 mb (Stone, IAEA, INDC(NDS)-0833, 2021).", "At Ir the calculation gives a contact hyperfine field of −41.8 T, counted as positive along the crystal's net spin moment.", "By Löwdin's projections in the DFT code, Ir's d orbitals hold 7.09 electrons, and dxy + dx²−y² − (dxz + dyz)/2 − dz² is +0.47, with z along the axis of Vzz. These counts move charge from anions to cations, so they compare only between sites with like neighbours, and to about 0.03 electron. A positive imbalance makes Vzz more positive, but uneven p orbitals, which aren't counted, often outweigh it.", "The isomer shift is against Ir metal, from the density at the nucleus by a straight line that is fitted to the measured shifts of 7 sites. So few sites make the known error itself unsure, and five of them are complex ions, which we calculated in salts of our own choice.", "The remaining notes are on the crystal's structure and ground state.", "The crystal's relaxation began in space group R-3c with 22 atoms in the primitive cell, and didn't keep that symmetry.", "The magnetic order is undecided, since the lowest states are too close to rank with confidence.", "The electrons with a U may settle in several states, and this is the lowest that a search found in this cell.", "The crystal has moments on Ir, which has no U, and in our tests on such compounds the gap in r²SCAN+U was typically a third of HSE06's.", "We don't give the band gap with spin–orbit coupling, which is in doubt."]}, "run_times": {"this_property": ["r²SCAN single point with electric field gradients (22 atoms, 128 k-points, spin-polarised): 5.4 min on 4 vCPUs (Intel Xeon).", "r²SCAN single point (22 atoms, 32 k-points, spin-polarised): 51 s on 4 vCPUs (AMD EPYC).", "r²SCAN single point, 2 runs (22 atoms, 128 k-points, spin-polarised): 44 to 45 s each on 16 vCPUs (AMD EPYC).", "Together these used 49 vCPU-minutes."]}}